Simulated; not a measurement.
{"series": "Quadrupole couplings: single H atoms in oxygen vacancies in amorphous In–Ga–Zn oxides in which Zn is 1/3 of the cations", "what_changes": "how much of the rest is Ga, in place of In, and the rate of cooling where the members' names differ in it", "about": "These values are gathered from the members' own records, and the series may have further members that aren't given here. A pair of members is compared in the methods that have both. The methods disagree on it if two put it in opposite orders, each by more than any stated margin, and it's otherwise too close to tell if one is within that margin. Signs are counted likewise. A percentage is null where the mean size is within the margin. Agreement between methods doesn't show that they're right.", "quantities": [{"quantity": "the mean over a film of the size of ²H's C_Q at an H on metal at charge +1, in MHz", "methods_and_checks": ["Plane-wave PAW DFT in VASP 6.6.1, with the potentials In_d, Ga_d_GW, Zn, O and H, at 450 eV, in a periodic amorphous cell of about 72 metal atoms, made self-consistent at the one k-point (¼, ¼, ¼). Each run begins with a rough one in PBEsol, which in a charged cell gives a BRMIX warning, as it starts from neutral atoms. Every run is a single point at a structure that r²SCAN relaxed in our DFT code, in a cell that a learned potential had quenched. A defect's structure is a minimum from a search about one site. It needn't be the lowest there, nor its charge the stable one. The cell has one defect for about 100 O, and a uniform background cancels any charge. Its O are matched to the perfect film's by the least movement, which also names any vacant site, and a distance from the defect is from the nearest of that site and its H. r²SCAN and LAK are meta-GGAs, and HSE06 is a screened hybrid. A quadrupole coupling, as NMR sees it, is C_Q = eQV_zz/h, where V_zz is the largest principal value in size of the electric field gradient at the nucleus, with the atoms at rest and no spin. η is that tensor's asymmetry, from 0 to 1, and near 1 the sign of C_Q means little. Q is 2.85783 for ²H, −25.58 for ¹⁷O, 772 for ¹¹⁵In, 107 for ⁷¹Ga and 122 for ⁶⁷Zn, in mb (Pyykkö, Mol. Phys. 116, 1328, 2018), the last good to 8%. The cores are frozen, so their polarisation is left out. The atoms described are any H, any hydroxyl's O, the nearest metal to any H on metal and, where electrons are trapped, the nearby metal or pair of metals whose spheres gain most s electrons in r²SCAN. Beside an H, those must also match the metals that hold the electrons in our DFT code. If that leaves no O or no metal, the most changed one is added, which is that within 4 Å whose 1s level the defect moves most, up or down. In, Ga and Zn count as bonded to O within 2.65, 2.35 and 2.5 Å, and to H within 2.45, 2.2 and 2.25, and H to O within 1.3. Against PySCF's r²SCAN with all electrons in 11 small molecules, the gradients at In, Ga and Zn were on average 10 to 12% too small with the usual potentials, and 2 to 4% with semicore ones, which free the next s and p shells. With either they were about 4% too small at O, and 3% too large at H. In four cells of amorphous InGaZnO₄, semicore potentials raised In's by 10%, Ga's by 9% and Zn's by 4%. No value here is corrected for that. In five defects' cells with the usual potentials, a cutoff of 600 eV or four k-points moved an element's in r²SCAN by under 1% on average. No larger cell was tried, and no second code has repeated a film. Against seven measured couplings of Zn, Ga and O in crystalline oxides and hydroxides, r²SCAN's median miss was 20%, which misses our bar of 15%, LAK's 20% and HSE06's 18%. r²SCAN's were 20 to 26% too small at three Ga, 43% at the one Zn, and up to 17% too large at three O. With semicore potentials, which we tried afterwards, its median miss was 18%. We found none at In or H, or in a film. Sites with no such form, which can be most of them, give no value. Two sites that lead to one form count once, and a quantity is over those that have it in all its methods. The methods share their atoms, so they can agree on a difference that is only the sample's scatter."], "members": [{"member": "In:Ga:Zn = 2:0:1, cooled at 30 K/ps", "note": "Over 24 values, with a standard error of about 0.003. In 7, the form leaves a lasting rearrangement of the film. In 3, the form relaxes to another structure in HSE06. In 2, the form lies over another that a wider search found at its site.", "r²SCAN": 0.052, "LAK": 0.054, "HSE06": 0.054}, {"member": "In:Ga:Zn = 5:1:3, cooled at 10 K/ps", "note": "Over 18 values, with a standard error of about 0.002. In 2, the form relaxes to another structure in HSE06. In 2, the form leaves a lasting rearrangement of the film.", "r²SCAN": 0.054, "LAK": 0.056, "HSE06": 0.056}, {"member": "In:Ga:Zn = 3:1:2, cooled at 10 K/ps", "note": "Over 21 values, with a standard error of about 0.003. In 3, the form leaves a lasting rearrangement of the film. In 1, the form lies over another that a wider search found at its site. In 1, the form relaxes to another structure in HSE06.", "r²SCAN": 0.049, "LAK": 0.051, "HSE06": 0.051}, {"member": "In:Ga:Zn = 4:2:3, cooled at 10 K/ps", "note": "Over 18 values, with a standard error of about 0.005. In 2, the form leaves a lasting rearrangement of the film.", "r²SCAN": 0.056, "LAK": 0.058, "HSE06": 0.057}, {"member": "In:Ga:Zn = 1:1:1, cooled at 10 K/ps", "note": "Over 48 values, with a standard error of about 0.002. In 10, the form leaves a lasting rearrangement of the film. In 4, the form lies over another that a wider search found at its site. In 2, the form relaxes to another structure in HSE06.", "r²SCAN": 0.056, "LAK": 0.058, "HSE06": 0.058}, {"member": "In:Ga:Zn = 1:3:2, cooled at 10 K/ps", "note": "Over 24 values, with a standard error of about 0.003. In 2, the form lies over another that a wider search found at its site. In 1, the form leaves a lasting rearrangement of the film.", "r²SCAN": 0.063, "LAK": 0.065, "HSE06": 0.065}, {"member": "In:Ga:Zn = 0:2:1, cooled at 10 K/ps", "note": "Over 25 values, with a standard error of about 0.002. In 5, the form leaves a lasting rearrangement of the film. In 1, the form lies over another that a wider search found at its site.", "r²SCAN": 0.072, "LAK": 0.075, "HSE06": 0.074}], "agreement": {"margin": 0.007, "all methods": {"on_each_member's_sign": {"agree": 7, "disagree": 0}, "on_each_pair's_order": {"agree": 9, "disagree": 0, "too_close_to_tell": 12}}, "LAK against r²SCAN": {"on_each_member's_sign": {"agree": 7, "disagree": 0}, "on_each_pair's_order": {"agree": 9, "disagree": 0, "too_close_to_tell": 12}, "mean_difference": 0.00214, "mean_absolute_difference_as_percent_of_the_mean_size": 3.7, "mean_absolute_difference_in_changes_between_members_as_percent_of_their_mean_size": 3.2}, "HSE06 against r²SCAN": {"on_each_member's_sign": {"agree": 7, "disagree": 0}, "on_each_pair's_order": {"agree": 9, "disagree": 0, "too_close_to_tell": 12}, "mean_difference": 0.00186, "mean_absolute_difference_as_percent_of_the_mean_size": 3.2, "mean_absolute_difference_in_changes_between_members_as_percent_of_their_mean_size": 3.2}}}, {"quantity": "the mean over a film of the size of ²H's C_Q at an H on metal at charge −1 (with two electrons trapped on metals), in MHz", "methods_and_checks": ["Plane-wave PAW DFT in VASP 6.6.1, with the potentials In_d, Ga_d_GW, Zn, O and H, at 450 eV, in a periodic amorphous cell of about 72 metal atoms, made self-consistent at the one k-point (¼, ¼, ¼). Each run begins with a rough one in PBEsol, which in a charged cell gives a BRMIX warning, as it starts from neutral atoms. Every run is a single point at a structure that r²SCAN relaxed in our DFT code, in a cell that a learned potential had quenched. A defect's structure is a minimum from a search about one site. It needn't be the lowest there, nor its charge the stable one. The cell has one defect for about 100 O, and a uniform background cancels any charge. Its O are matched to the perfect film's by the least movement, which also names any vacant site, and a distance from the defect is from the nearest of that site and its H. r²SCAN and LAK are meta-GGAs, and HSE06 is a screened hybrid. A quadrupole coupling, as NMR sees it, is C_Q = eQV_zz/h, where V_zz is the largest principal value in size of the electric field gradient at the nucleus, with the atoms at rest and no spin. η is that tensor's asymmetry, from 0 to 1, and near 1 the sign of C_Q means little. Q is 2.85783 for ²H, −25.58 for ¹⁷O, 772 for ¹¹⁵In, 107 for ⁷¹Ga and 122 for ⁶⁷Zn, in mb (Pyykkö, Mol. Phys. 116, 1328, 2018), the last good to 8%. The cores are frozen, so their polarisation is left out. The atoms described are any H, any hydroxyl's O, the nearest metal to any H on metal and, where electrons are trapped, the nearby metal or pair of metals whose spheres gain most s electrons in r²SCAN. Beside an H, those must also match the metals that hold the electrons in our DFT code. If that leaves no O or no metal, the most changed one is added, which is that within 4 Å whose 1s level the defect moves most, up or down. In, Ga and Zn count as bonded to O within 2.65, 2.35 and 2.5 Å, and to H within 2.45, 2.2 and 2.25, and H to O within 1.3. Against PySCF's r²SCAN with all electrons in 11 small molecules, the gradients at In, Ga and Zn were on average 10 to 12% too small with the usual potentials, and 2 to 4% with semicore ones, which free the next s and p shells. With either they were about 4% too small at O, and 3% too large at H. In four cells of amorphous InGaZnO₄, semicore potentials raised In's by 10%, Ga's by 9% and Zn's by 4%. No value here is corrected for that. In five defects' cells with the usual potentials, a cutoff of 600 eV or four k-points moved an element's in r²SCAN by under 1% on average. No larger cell was tried, and no second code has repeated a film. Against seven measured couplings of Zn, Ga and O in crystalline oxides and hydroxides, r²SCAN's median miss was 20%, which misses our bar of 15%, LAK's 20% and HSE06's 18%. r²SCAN's were 20 to 26% too small at three Ga, 43% at the one Zn, and up to 17% too large at three O. With semicore potentials, which we tried afterwards, its median miss was 18%. We found none at In or H, or in a film. Sites with no such form, which can be most of them, give no value. Two sites that lead to one form count once, and a quantity is over those that have it in all its methods. The methods share their atoms, so they can agree on a difference that is only the sample's scatter."], "members": [{"member": "In:Ga:Zn = 2:0:1, cooled at 30 K/ps", "note": "Over 22 values, with a standard error of about 0.003. In 20, the form is shallow in r²SCAN, and may ionise in a larger cell. In 7, the form leaves a lasting rearrangement of the film. In 22, the form is of a sort that in HSE06 is almost never as stable as charge +1, except in Ga-rich films with no In. In 6, the form relaxes to another structure in HSE06. In 12, the form lies over another that a wider search found at its site.", "r²SCAN": 0.048, "LAK": 0.05, "HSE06": 0.05}, {"member": "In:Ga:Zn = 5:1:3, cooled at 10 K/ps", "note": "Over 18 values, with a standard error of about 0.004. In 15, the form is shallow in r²SCAN, and may ionise in a larger cell. In 13, the form lies over another that a wider search found at its site. In 18, the form is of a sort that in HSE06 is almost never as stable as charge +1, except in Ga-rich films with no In.", "r²SCAN": 0.056, "LAK": 0.058, "HSE06": 0.058}, {"member": "In:Ga:Zn = 3:1:2, cooled at 10 K/ps", "note": "Over 22 values, with a standard error of about 0.003. In 16, the form is shallow in r²SCAN, and may ionise in a larger cell. In 15, the form lies over another that a wider search found at its site. In 22, the form is of a sort that in HSE06 is almost never as stable as charge +1, except in Ga-rich films with no In. In 2, the form leaves a lasting rearrangement of the film. In 2, the form relaxes to another structure in HSE06.", "r²SCAN": 0.057, "LAK": 0.059, "HSE06": 0.059}, {"member": "In:Ga:Zn = 4:2:3, cooled at 10 K/ps", "note": "Over 23 values, with a standard error of about 0.004. In 23, the form is of a sort that in HSE06 is almost never as stable as charge +1, except in Ga-rich films with no In. In 14, the form lies over another that a wider search found at its site. In 16, the form is shallow in r²SCAN, and may ionise in a larger cell. In 2, the form leaves a lasting rearrangement of the film.", "r²SCAN": 0.059, "LAK": 0.061, "HSE06": 0.061}, {"member": "In:Ga:Zn = 1:1:1, cooled at 10 K/ps", "note": "Over 66 values, with a standard error of about 0.002. In 13, the form leaves a lasting rearrangement of the film. In 44, the form lies over another that a wider search found at its site. In 66, the form is of a sort that in HSE06 is almost never as stable as charge +1, except in Ga-rich films with no In. In 36, the form is shallow in r²SCAN, and may ionise in a larger cell. In 2, the form relaxes to another structure in HSE06.", "r²SCAN": 0.066, "LAK": 0.068, "HSE06": 0.067}, {"member": "In:Ga:Zn = 1:3:2, cooled at 10 K/ps", "note": "Over 26 values, with a standard error of about 0.003. In 5, the form leaves a lasting rearrangement of the film. In 26, the form is of a sort that in HSE06 is almost never as stable as charge +1, except in Ga-rich films with no In. In 8, the form lies over another that a wider search found at its site. In 8, the form is shallow in r²SCAN, and may ionise in a larger cell. In 1, the form relaxes to another structure in HSE06.", "r²SCAN": 0.066, "LAK": 0.069, "HSE06": 0.068}, {"member": "In:Ga:Zn = 0:2:1, cooled at 10 K/ps", "note": "Over 26 values, with a standard error of about 0.003. In 26, the form is of a sort that in HSE06 is almost never as stable as charge +1, except in Ga-rich films with no In. In 9, the form lies over another that a wider search found at its site. In 5, the form leaves a lasting rearrangement of the film. In 1, the form is shallow in r²SCAN, and may ionise in a larger cell.", "r²SCAN": 0.071, "LAK": 0.074, "HSE06": 0.073}], "agreement": {"margin": 0.005, "all methods": {"on_each_member's_sign": {"agree": 7, "disagree": 0}, "on_each_pair's_order": {"agree": 15, "disagree": 0, "too_close_to_tell": 6}}, "LAK against r²SCAN": {"on_each_member's_sign": {"agree": 7, "disagree": 0}, "on_each_pair's_order": {"agree": 15, "disagree": 0, "too_close_to_tell": 6}, "mean_difference": 0.00229, "mean_absolute_difference_as_percent_of_the_mean_size": 3.8, "mean_absolute_difference_in_changes_between_members_as_percent_of_their_mean_size": 5.1}, "HSE06 against r²SCAN": {"on_each_member's_sign": {"agree": 7, "disagree": 0}, "on_each_pair's_order": {"agree": 15, "disagree": 0, "too_close_to_tell": 6}, "mean_difference": 0.00186, "mean_absolute_difference_as_percent_of_the_mean_size": 3.1, "mean_absolute_difference_in_changes_between_members_as_percent_of_their_mean_size": 3.1}}}, {"quantity": "the mean over a film of the size of ¹¹⁵In's C_Q at a metal with a share of the trapped electrons at charge −1 (with two electrons trapped on metals), in MHz", "methods_and_checks": ["Plane-wave PAW DFT in VASP 6.6.1, with the potentials In_d, Ga_d_GW, Zn, O and H, at 450 eV, in a periodic amorphous cell of about 72 metal atoms, made self-consistent at the one k-point (¼, ¼, ¼). Each run begins with a rough one in PBEsol, which in a charged cell gives a BRMIX warning, as it starts from neutral atoms. Every run is a single point at a structure that r²SCAN relaxed in our DFT code, in a cell that a learned potential had quenched. A defect's structure is a minimum from a search about one site. It needn't be the lowest there, nor its charge the stable one. The cell has one defect for about 100 O, and a uniform background cancels any charge. Its O are matched to the perfect film's by the least movement, which also names any vacant site, and a distance from the defect is from the nearest of that site and its H. r²SCAN and LAK are meta-GGAs, and HSE06 is a screened hybrid. A quadrupole coupling, as NMR sees it, is C_Q = eQV_zz/h, where V_zz is the largest principal value in size of the electric field gradient at the nucleus, with the atoms at rest and no spin. η is that tensor's asymmetry, from 0 to 1, and near 1 the sign of C_Q means little. Q is 2.85783 for ²H, −25.58 for ¹⁷O, 772 for ¹¹⁵In, 107 for ⁷¹Ga and 122 for ⁶⁷Zn, in mb (Pyykkö, Mol. Phys. 116, 1328, 2018), the last good to 8%. The cores are frozen, so their polarisation is left out. The atoms described are any H, any hydroxyl's O, the nearest metal to any H on metal and, where electrons are trapped, the nearby metal or pair of metals whose spheres gain most s electrons in r²SCAN. Beside an H, those must also match the metals that hold the electrons in our DFT code. If that leaves no O or no metal, the most changed one is added, which is that within 4 Å whose 1s level the defect moves most, up or down. In, Ga and Zn count as bonded to O within 2.65, 2.35 and 2.5 Å, and to H within 2.45, 2.2 and 2.25, and H to O within 1.3. Against PySCF's r²SCAN with all electrons in 11 small molecules, the gradients at In, Ga and Zn were on average 10 to 12% too small with the usual potentials, and 2 to 4% with semicore ones, which free the next s and p shells. With either they were about 4% too small at O, and 3% too large at H. In four cells of amorphous InGaZnO₄, semicore potentials raised In's by 10%, Ga's by 9% and Zn's by 4%. No value here is corrected for that. In five defects' cells with the usual potentials, a cutoff of 600 eV or four k-points moved an element's in r²SCAN by under 1% on average. No larger cell was tried, and no second code has repeated a film. Against seven measured couplings of Zn, Ga and O in crystalline oxides and hydroxides, r²SCAN's median miss was 20%, which misses our bar of 15%, LAK's 20% and HSE06's 18%. r²SCAN's were 20 to 26% too small at three Ga, 43% at the one Zn, and up to 17% too large at three O. With semicore potentials, which we tried afterwards, its median miss was 18%. We found none at In or H, or in a film. Sites with no such form, which can be most of them, give no value. Two sites that lead to one form count once, and a quantity is over those that have it in all its methods. The methods share their atoms, so they can agree on a difference that is only the sample's scatter."], "members": [{"member": "In:Ga:Zn = 2:0:1, cooled at 30 K/ps", "note": "Over 32 values, with a standard error of about 16. In 28, the form is shallow in r²SCAN, and may ionise in a larger cell. In 8, the form leaves a lasting rearrangement of the film. In 32, the form is of a sort that in HSE06 is almost never as stable as charge +1, except in Ga-rich films with no In. In 8, the form relaxes to another structure in HSE06. In 14, the form lies over another that a wider search found at its site.", "r²SCAN": 237.0, "LAK": 246.0, "HSE06": 254.0}, {"member": "In:Ga:Zn = 5:1:3, cooled at 10 K/ps", "note": "Over 30 values, with a standard error of about 16. In 25, the form is shallow in r²SCAN, and may ionise in a larger cell. In 23, the form lies over another that a wider search found at its site. In 30, the form is of a sort that in HSE06 is almost never as stable as charge +1, except in Ga-rich films with no In.", "r²SCAN": 249.0, "LAK": 257.0, "HSE06": 265.0}, {"member": "In:Ga:Zn = 3:1:2, cooled at 10 K/ps", "note": "Over 27 values, with a standard error of about 17. In 18, the form is shallow in r²SCAN, and may ionise in a larger cell. In 18, the form lies over another that a wider search found at its site. In 27, the form is of a sort that in HSE06 is almost never as stable as charge +1, except in Ga-rich films with no In. In 3, the form leaves a lasting rearrangement of the film. In 2, the form relaxes to another structure in HSE06.", "r²SCAN": 264.0, "LAK": 273.0, "HSE06": 283.0}, {"member": "In:Ga:Zn = 4:2:3, cooled at 10 K/ps", "note": "Over 27 values, with a standard error of about 14. In 27, the form is of a sort that in HSE06 is almost never as stable as charge +1, except in Ga-rich films with no In. In 14, the form lies over another that a wider search found at its site. In 17, the form is shallow in r²SCAN, and may ionise in a larger cell. In 1, the form leaves a lasting rearrangement of the film.", "r²SCAN": 247.0, "LAK": 256.0, "HSE06": 264.0}, {"member": "In:Ga:Zn = 1:1:1, cooled at 10 K/ps", "note": "Over 50 values, with a standard error of about 15. In 31, the form is shallow in r²SCAN, and may ionise in a larger cell. In 50, the form is of a sort that in HSE06 is almost never as stable as charge +1, except in Ga-rich films with no In. In 30, the form lies over another that a wider search found at its site. In 9, the form leaves a lasting rearrangement of the film. In 3, the form relaxes to another structure in HSE06.", "r²SCAN": 275.0, "LAK": 284.0, "HSE06": 293.0}, {"member": "In:Ga:Zn = 1:3:2, cooled at 10 K/ps", "note": "Over 13 values, with a standard error of about 30. In 4, the form leaves a lasting rearrangement of the film. In 13, the form is of a sort that in HSE06 is almost never as stable as charge +1, except in Ga-rich films with no In. In 3, the form lies over another that a wider search found at its site. In 4, the form is shallow in r²SCAN, and may ionise in a larger cell.", "r²SCAN": 333.0, "LAK": 341.0, "HSE06": 353.0}], "agreement": {"margin": 42.0, "all methods": {"on_each_member's_sign": {"agree": 6, "disagree": 0}, "on_each_pair's_order": {"agree": 5, "disagree": 0}}, "LAK against r²SCAN": {"on_each_member's_sign": {"agree": 6, "disagree": 0}, "on_each_pair's_order": {"agree": 5, "disagree": 0}, "mean_difference": 8.67, "mean_absolute_difference_as_percent_of_the_mean_size": 3.2, "mean_absolute_difference_in_changes_between_members_as_percent_of_their_mean_size": null}, "HSE06 against r²SCAN": {"on_each_member's_sign": {"agree": 6, "disagree": 0}, "on_each_pair's_order": {"agree": 5, "disagree": 0}, "mean_difference": 17.8, "mean_absolute_difference_as_percent_of_the_mean_size": 6.7, "mean_absolute_difference_in_changes_between_members_as_percent_of_their_mean_size": null}}}, {"quantity": "the mean over a film of the size of ¹¹⁵In's C_Q at the nearest metal to an H on metal at charge +1, in MHz", "methods_and_checks": ["Plane-wave PAW DFT in VASP 6.6.1, with the potentials In_d, Ga_d_GW, Zn, O and H, at 450 eV, in a periodic amorphous cell of about 72 metal atoms, made self-consistent at the one k-point (¼, ¼, ¼). Each run begins with a rough one in PBEsol, which in a charged cell gives a BRMIX warning, as it starts from neutral atoms. Every run is a single point at a structure that r²SCAN relaxed in our DFT code, in a cell that a learned potential had quenched. A defect's structure is a minimum from a search about one site. It needn't be the lowest there, nor its charge the stable one. The cell has one defect for about 100 O, and a uniform background cancels any charge. Its O are matched to the perfect film's by the least movement, which also names any vacant site, and a distance from the defect is from the nearest of that site and its H. r²SCAN and LAK are meta-GGAs, and HSE06 is a screened hybrid. A quadrupole coupling, as NMR sees it, is C_Q = eQV_zz/h, where V_zz is the largest principal value in size of the electric field gradient at the nucleus, with the atoms at rest and no spin. η is that tensor's asymmetry, from 0 to 1, and near 1 the sign of C_Q means little. Q is 2.85783 for ²H, −25.58 for ¹⁷O, 772 for ¹¹⁵In, 107 for ⁷¹Ga and 122 for ⁶⁷Zn, in mb (Pyykkö, Mol. Phys. 116, 1328, 2018), the last good to 8%. The cores are frozen, so their polarisation is left out. The atoms described are any H, any hydroxyl's O, the nearest metal to any H on metal and, where electrons are trapped, the nearby metal or pair of metals whose spheres gain most s electrons in r²SCAN. Beside an H, those must also match the metals that hold the electrons in our DFT code. If that leaves no O or no metal, the most changed one is added, which is that within 4 Å whose 1s level the defect moves most, up or down. In, Ga and Zn count as bonded to O within 2.65, 2.35 and 2.5 Å, and to H within 2.45, 2.2 and 2.25, and H to O within 1.3. Against PySCF's r²SCAN with all electrons in 11 small molecules, the gradients at In, Ga and Zn were on average 10 to 12% too small with the usual potentials, and 2 to 4% with semicore ones, which free the next s and p shells. With either they were about 4% too small at O, and 3% too large at H. In four cells of amorphous InGaZnO₄, semicore potentials raised In's by 10%, Ga's by 9% and Zn's by 4%. No value here is corrected for that. In five defects' cells with the usual potentials, a cutoff of 600 eV or four k-points moved an element's in r²SCAN by under 1% on average. No larger cell was tried, and no second code has repeated a film. Against seven measured couplings of Zn, Ga and O in crystalline oxides and hydroxides, r²SCAN's median miss was 20%, which misses our bar of 15%, LAK's 20% and HSE06's 18%. r²SCAN's were 20 to 26% too small at three Ga, 43% at the one Zn, and up to 17% too large at three O. With semicore potentials, which we tried afterwards, its median miss was 18%. We found none at In or H, or in a film. Sites with no such form, which can be most of them, give no value. Two sites that lead to one form count once, and a quantity is over those that have it in all its methods. The methods share their atoms, so they can agree on a difference that is only the sample's scatter."], "members": [{"member": "In:Ga:Zn = 2:0:1, cooled at 30 K/ps", "note": "Over 17 values, with a standard error of about 14. In 6, the form leaves a lasting rearrangement of the film. In 3, the form relaxes to another structure in HSE06. In 1, the form lies over another that a wider search found at its site.", "r²SCAN": 203.0, "LAK": 202.0, "HSE06": 213.0}, {"member": "In:Ga:Zn = 5:1:3, cooled at 10 K/ps", "note": "Over 7 values, with a standard error of about 27. In 2, the form relaxes to another structure in HSE06. In 1, the form leaves a lasting rearrangement of the film.", "r²SCAN": 216.0, "LAK": 214.0, "HSE06": 226.0}, {"member": "In:Ga:Zn = 3:1:2, cooled at 10 K/ps", "note": "Over 9 values, with a standard error of about 21. In 1, the form lies over another that a wider search found at its site. In 1, the form leaves a lasting rearrangement of the film. In 1, the form relaxes to another structure in HSE06.", "r²SCAN": 205.0, "LAK": 203.0, "HSE06": 217.0}, {"member": "In:Ga:Zn = 4:2:3, cooled at 10 K/ps", "note": "Over 7 values, with a standard error of about 15.", "r²SCAN": 192.0, "LAK": 190.0, "HSE06": 202.0}, {"member": "In:Ga:Zn = 1:1:1, cooled at 10 K/ps", "note": "Over 9 values, with a standard error of about 32. In 2, the form leaves a lasting rearrangement of the film. In 1, the form relaxes to another structure in HSE06.", "r²SCAN": 257.0, "LAK": 254.0, "HSE06": 268.0}], "agreement": {"margin": 45.0, "all methods": {"on_each_member's_sign": {"agree": 5, "disagree": 0}, "on_each_pair's_order": {"agree": 3, "disagree": 0, "too_close_to_tell": 7}}, "LAK against r²SCAN": {"on_each_member's_sign": {"agree": 5, "disagree": 0}, "on_each_pair's_order": {"agree": 3, "disagree": 0, "too_close_to_tell": 7}, "mean_difference": -2.0, "mean_absolute_difference_as_percent_of_the_mean_size": 0.9, "mean_absolute_difference_in_changes_between_members_as_percent_of_their_mean_size": null}, "HSE06 against r²SCAN": {"on_each_member's_sign": {"agree": 5, "disagree": 0}, "on_each_pair's_order": {"agree": 3, "disagree": 0, "too_close_to_tell": 7}, "mean_difference": 10.6, "mean_absolute_difference_as_percent_of_the_mean_size": 4.9, "mean_absolute_difference_in_changes_between_members_as_percent_of_their_mean_size": null}}}, {"quantity": "the mean over a film of the size of ¹¹⁵In's C_Q at the nearest metal to an H on metal at charge −1 (with two electrons trapped on metals), in MHz", "methods_and_checks": ["Plane-wave PAW DFT in VASP 6.6.1, with the potentials In_d, Ga_d_GW, Zn, O and H, at 450 eV, in a periodic amorphous cell of about 72 metal atoms, made self-consistent at the one k-point (¼, ¼, ¼). Each run begins with a rough one in PBEsol, which in a charged cell gives a BRMIX warning, as it starts from neutral atoms. Every run is a single point at a structure that r²SCAN relaxed in our DFT code, in a cell that a learned potential had quenched. A defect's structure is a minimum from a search about one site. It needn't be the lowest there, nor its charge the stable one. The cell has one defect for about 100 O, and a uniform background cancels any charge. Its O are matched to the perfect film's by the least movement, which also names any vacant site, and a distance from the defect is from the nearest of that site and its H. r²SCAN and LAK are meta-GGAs, and HSE06 is a screened hybrid. A quadrupole coupling, as NMR sees it, is C_Q = eQV_zz/h, where V_zz is the largest principal value in size of the electric field gradient at the nucleus, with the atoms at rest and no spin. η is that tensor's asymmetry, from 0 to 1, and near 1 the sign of C_Q means little. Q is 2.85783 for ²H, −25.58 for ¹⁷O, 772 for ¹¹⁵In, 107 for ⁷¹Ga and 122 for ⁶⁷Zn, in mb (Pyykkö, Mol. Phys. 116, 1328, 2018), the last good to 8%. The cores are frozen, so their polarisation is left out. The atoms described are any H, any hydroxyl's O, the nearest metal to any H on metal and, where electrons are trapped, the nearby metal or pair of metals whose spheres gain most s electrons in r²SCAN. Beside an H, those must also match the metals that hold the electrons in our DFT code. If that leaves no O or no metal, the most changed one is added, which is that within 4 Å whose 1s level the defect moves most, up or down. In, Ga and Zn count as bonded to O within 2.65, 2.35 and 2.5 Å, and to H within 2.45, 2.2 and 2.25, and H to O within 1.3. Against PySCF's r²SCAN with all electrons in 11 small molecules, the gradients at In, Ga and Zn were on average 10 to 12% too small with the usual potentials, and 2 to 4% with semicore ones, which free the next s and p shells. With either they were about 4% too small at O, and 3% too large at H. In four cells of amorphous InGaZnO₄, semicore potentials raised In's by 10%, Ga's by 9% and Zn's by 4%. No value here is corrected for that. In five defects' cells with the usual potentials, a cutoff of 600 eV or four k-points moved an element's in r²SCAN by under 1% on average. No larger cell was tried, and no second code has repeated a film. Against seven measured couplings of Zn, Ga and O in crystalline oxides and hydroxides, r²SCAN's median miss was 20%, which misses our bar of 15%, LAK's 20% and HSE06's 18%. r²SCAN's were 20 to 26% too small at three Ga, 43% at the one Zn, and up to 17% too large at three O. With semicore potentials, which we tried afterwards, its median miss was 18%. We found none at In or H, or in a film. Sites with no such form, which can be most of them, give no value. Two sites that lead to one form count once, and a quantity is over those that have it in all its methods. The methods share their atoms, so they can agree on a difference that is only the sample's scatter."], "members": [{"member": "In:Ga:Zn = 2:0:1, cooled at 30 K/ps", "note": "Over 12 values, with a standard error of about 32. In 12, the form is shallow in r²SCAN, and may ionise in a larger cell. In 3, the form leaves a lasting rearrangement of the film. In 12, the form is of a sort that in HSE06 is almost never as stable as charge +1, except in Ga-rich films with no In. In 3, the form relaxes to another structure in HSE06. In 5, the form lies over another that a wider search found at its site.", "r²SCAN": 260.0, "LAK": 257.0, "HSE06": 274.0}, {"member": "In:Ga:Zn = 5:1:3, cooled at 10 K/ps", "note": "Over 5 values, with a standard error of about 32. In 4, the form is shallow in r²SCAN, and may ionise in a larger cell. In 5, the form is of a sort that in HSE06 is almost never as stable as charge +1, except in Ga-rich films with no In. In 2, the form lies over another that a wider search found at its site.", "r²SCAN": 257.0, "LAK": 256.0, "HSE06": 271.0}, {"member": "In:Ga:Zn = 3:1:2, cooled at 10 K/ps", "note": "Over 8 values, with a standard error of about 29. In 8, the form is of a sort that in HSE06 is almost never as stable as charge +1, except in Ga-rich films with no In. In 6, the form is shallow in r²SCAN, and may ionise in a larger cell. In 5, the form lies over another that a wider search found at its site. In 2, the form leaves a lasting rearrangement of the film. In 2, the form relaxes to another structure in HSE06."}, {"member": "In:Ga:Zn = 4:2:3, cooled at 10 K/ps", "note": "Over 6 values, with a standard error of about 29. In 5, the form is shallow in r²SCAN, and may ionise in a larger cell. In 1, the form leaves a lasting rearrangement of the film. In 3, the form lies over another that a wider search found at its site. In 6, the form is of a sort that in HSE06 is almost never as stable as charge +1, except in Ga-rich films with no In.", "r²SCAN": 228.0, "LAK": 225.0, "HSE06": 236.0}, {"member": "In:Ga:Zn = 1:1:1, cooled at 10 K/ps", "note": "Over 16 values, with a standard error of about 23. In 9, the form is shallow in r²SCAN, and may ionise in a larger cell. In 13, the form lies over another that a wider search found at its site. In 16, the form is of a sort that in HSE06 is almost never as stable as charge +1, except in Ga-rich films with no In. In 2, the form leaves a lasting rearrangement of the film.", "r²SCAN": 295.0, "LAK": 292.0, "HSE06": 308.0}]}, {"quantity": "the mean over a film of the size of ¹⁷O's C_Q at the most changed O within 4 Å at charge +1, in MHz", "methods_and_checks": ["Plane-wave PAW DFT in VASP 6.6.1, with the potentials In_d, Ga_d_GW, Zn, O and H, at 450 eV, in a periodic amorphous cell of about 72 metal atoms, made self-consistent at the one k-point (¼, ¼, ¼). Each run begins with a rough one in PBEsol, which in a charged cell gives a BRMIX warning, as it starts from neutral atoms. Every run is a single point at a structure that r²SCAN relaxed in our DFT code, in a cell that a learned potential had quenched. A defect's structure is a minimum from a search about one site. It needn't be the lowest there, nor its charge the stable one. The cell has one defect for about 100 O, and a uniform background cancels any charge. Its O are matched to the perfect film's by the least movement, which also names any vacant site, and a distance from the defect is from the nearest of that site and its H. r²SCAN and LAK are meta-GGAs, and HSE06 is a screened hybrid. A quadrupole coupling, as NMR sees it, is C_Q = eQV_zz/h, where V_zz is the largest principal value in size of the electric field gradient at the nucleus, with the atoms at rest and no spin. η is that tensor's asymmetry, from 0 to 1, and near 1 the sign of C_Q means little. Q is 2.85783 for ²H, −25.58 for ¹⁷O, 772 for ¹¹⁵In, 107 for ⁷¹Ga and 122 for ⁶⁷Zn, in mb (Pyykkö, Mol. Phys. 116, 1328, 2018), the last good to 8%. The cores are frozen, so their polarisation is left out. The atoms described are any H, any hydroxyl's O, the nearest metal to any H on metal and, where electrons are trapped, the nearby metal or pair of metals whose spheres gain most s electrons in r²SCAN. Beside an H, those must also match the metals that hold the electrons in our DFT code. If that leaves no O or no metal, the most changed one is added, which is that within 4 Å whose 1s level the defect moves most, up or down. In, Ga and Zn count as bonded to O within 2.65, 2.35 and 2.5 Å, and to H within 2.45, 2.2 and 2.25, and H to O within 1.3. Against PySCF's r²SCAN with all electrons in 11 small molecules, the gradients at In, Ga and Zn were on average 10 to 12% too small with the usual potentials, and 2 to 4% with semicore ones, which free the next s and p shells. With either they were about 4% too small at O, and 3% too large at H. In four cells of amorphous InGaZnO₄, semicore potentials raised In's by 10%, Ga's by 9% and Zn's by 4%. No value here is corrected for that. In five defects' cells with the usual potentials, a cutoff of 600 eV or four k-points moved an element's in r²SCAN by under 1% on average. No larger cell was tried, and no second code has repeated a film. Against seven measured couplings of Zn, Ga and O in crystalline oxides and hydroxides, r²SCAN's median miss was 20%, which misses our bar of 15%, LAK's 20% and HSE06's 18%. r²SCAN's were 20 to 26% too small at three Ga, 43% at the one Zn, and up to 17% too large at three O. With semicore potentials, which we tried afterwards, its median miss was 18%. We found none at In or H, or in a film. Sites with no such form, which can be most of them, give no value. Two sites that lead to one form count once, and a quantity is over those that have it in all its methods. The methods share their atoms, so they can agree on a difference that is only the sample's scatter."], "members": [{"member": "In:Ga:Zn = 2:0:1, cooled at 30 K/ps", "note": "Over 24 values, with a standard error of about 0.27. In 7, the form leaves a lasting rearrangement of the film. In 3, the form relaxes to another structure in HSE06. In 2, the form lies over another that a wider search found at its site.", "r²SCAN": 2.9, "LAK": 2.7, "HSE06": 3.05}, {"member": "In:Ga:Zn = 5:1:3, cooled at 10 K/ps", "note": "Over 18 values, with a standard error of about 0.31. In 2, the form relaxes to another structure in HSE06. In 2, the form leaves a lasting rearrangement of the film.", "r²SCAN": 3.34, "LAK": 3.14, "HSE06": 3.47}, {"member": "In:Ga:Zn = 3:1:2, cooled at 10 K/ps", "note": "Over 21 values, with a standard error of about 0.24. In 3, the form leaves a lasting rearrangement of the film. In 1, the form lies over another that a wider search found at its site. In 1, the form relaxes to another structure in HSE06.", "r²SCAN": 3.94, "LAK": 3.66, "HSE06": 4.13}, {"member": "In:Ga:Zn = 4:2:3, cooled at 10 K/ps", "note": "Over 18 values, with a standard error of about 0.35. In 2, the form leaves a lasting rearrangement of the film.", "r²SCAN": 3.42, "LAK": 3.22, "HSE06": 3.57}, {"member": "In:Ga:Zn = 1:1:1, cooled at 10 K/ps", "note": "Over 48 values, with a standard error of about 0.22. In 10, the form leaves a lasting rearrangement of the film. In 4, the form lies over another that a wider search found at its site. In 2, the form relaxes to another structure in HSE06.", "r²SCAN": 3.58, "LAK": 3.36, "HSE06": 3.72}, {"member": "In:Ga:Zn = 1:3:2, cooled at 10 K/ps", "note": "Over 24 values, with a standard error of about 0.30. In 2, the form lies over another that a wider search found at its site. In 1, the form leaves a lasting rearrangement of the film.", "r²SCAN": 4.16, "LAK": 3.93, "HSE06": 4.3}, {"member": "In:Ga:Zn = 0:2:1, cooled at 10 K/ps", "note": "Over 25 values, with a standard error of about 0.22. In 5, the form leaves a lasting rearrangement of the film. In 1, the form lies over another that a wider search found at its site.", "r²SCAN": 4.97, "LAK": 4.66, "HSE06": 5.14}], "agreement": {"margin": 0.5, "all methods": {"on_each_member's_sign": {"agree": 7, "disagree": 0}, "on_each_pair's_order": {"agree": 14, "disagree": 0, "too_close_to_tell": 7}}, "LAK against r²SCAN": {"on_each_member's_sign": {"agree": 7, "disagree": 0}, "on_each_pair's_order": {"agree": 14, "disagree": 0, "too_close_to_tell": 7}, "mean_difference": -0.234, "mean_absolute_difference_as_percent_of_the_mean_size": 6.2, "mean_absolute_difference_in_changes_between_members_as_percent_of_their_mean_size": 6.2}, "HSE06 against r²SCAN": {"on_each_member's_sign": {"agree": 7, "disagree": 0}, "on_each_pair's_order": {"agree": 15, "disagree": 0, "too_close_to_tell": 6}, "mean_difference": 0.153, "mean_absolute_difference_as_percent_of_the_mean_size": 4.1, "mean_absolute_difference_in_changes_between_members_as_percent_of_their_mean_size": 3.0}}}, {"quantity": "the mean over a film of the size of ¹⁷O's C_Q at the most changed O within 4 Å at charge −1 (with two electrons trapped on metals), in MHz", "methods_and_checks": ["Plane-wave PAW DFT in VASP 6.6.1, with the potentials In_d, Ga_d_GW, Zn, O and H, at 450 eV, in a periodic amorphous cell of about 72 metal atoms, made self-consistent at the one k-point (¼, ¼, ¼). Each run begins with a rough one in PBEsol, which in a charged cell gives a BRMIX warning, as it starts from neutral atoms. Every run is a single point at a structure that r²SCAN relaxed in our DFT code, in a cell that a learned potential had quenched. A defect's structure is a minimum from a search about one site. It needn't be the lowest there, nor its charge the stable one. The cell has one defect for about 100 O, and a uniform background cancels any charge. Its O are matched to the perfect film's by the least movement, which also names any vacant site, and a distance from the defect is from the nearest of that site and its H. r²SCAN and LAK are meta-GGAs, and HSE06 is a screened hybrid. A quadrupole coupling, as NMR sees it, is C_Q = eQV_zz/h, where V_zz is the largest principal value in size of the electric field gradient at the nucleus, with the atoms at rest and no spin. η is that tensor's asymmetry, from 0 to 1, and near 1 the sign of C_Q means little. Q is 2.85783 for ²H, −25.58 for ¹⁷O, 772 for ¹¹⁵In, 107 for ⁷¹Ga and 122 for ⁶⁷Zn, in mb (Pyykkö, Mol. Phys. 116, 1328, 2018), the last good to 8%. The cores are frozen, so their polarisation is left out. The atoms described are any H, any hydroxyl's O, the nearest metal to any H on metal and, where electrons are trapped, the nearby metal or pair of metals whose spheres gain most s electrons in r²SCAN. Beside an H, those must also match the metals that hold the electrons in our DFT code. If that leaves no O or no metal, the most changed one is added, which is that within 4 Å whose 1s level the defect moves most, up or down. In, Ga and Zn count as bonded to O within 2.65, 2.35 and 2.5 Å, and to H within 2.45, 2.2 and 2.25, and H to O within 1.3. Against PySCF's r²SCAN with all electrons in 11 small molecules, the gradients at In, Ga and Zn were on average 10 to 12% too small with the usual potentials, and 2 to 4% with semicore ones, which free the next s and p shells. With either they were about 4% too small at O, and 3% too large at H. In four cells of amorphous InGaZnO₄, semicore potentials raised In's by 10%, Ga's by 9% and Zn's by 4%. No value here is corrected for that. In five defects' cells with the usual potentials, a cutoff of 600 eV or four k-points moved an element's in r²SCAN by under 1% on average. No larger cell was tried, and no second code has repeated a film. Against seven measured couplings of Zn, Ga and O in crystalline oxides and hydroxides, r²SCAN's median miss was 20%, which misses our bar of 15%, LAK's 20% and HSE06's 18%. r²SCAN's were 20 to 26% too small at three Ga, 43% at the one Zn, and up to 17% too large at three O. With semicore potentials, which we tried afterwards, its median miss was 18%. We found none at In or H, or in a film. Sites with no such form, which can be most of them, give no value. Two sites that lead to one form count once, and a quantity is over those that have it in all its methods. The methods share their atoms, so they can agree on a difference that is only the sample's scatter."], "members": [{"member": "In:Ga:Zn = 2:0:1, cooled at 30 K/ps", "note": "Over 22 values, with a standard error of about 0.27. In 20, the form is shallow in r²SCAN, and may ionise in a larger cell. In 7, the form leaves a lasting rearrangement of the film. In 22, the form is of a sort that in HSE06 is almost never as stable as charge +1, except in Ga-rich films with no In. In 6, the form relaxes to another structure in HSE06. In 12, the form lies over another that a wider search found at its site.", "r²SCAN": 3.27, "LAK": 3.05, "HSE06": 3.46}, {"member": "In:Ga:Zn = 5:1:3, cooled at 10 K/ps", "note": "Over 18 values, with a standard error of about 0.29. In 15, the form is shallow in r²SCAN, and may ionise in a larger cell. In 13, the form lies over another that a wider search found at its site. In 18, the form is of a sort that in HSE06 is almost never as stable as charge +1, except in Ga-rich films with no In.", "r²SCAN": 3.6, "LAK": 3.35, "HSE06": 3.75}, {"member": "In:Ga:Zn = 3:1:2, cooled at 10 K/ps", "note": "Over 22 values, with a standard error of about 0.27. In 16, the form is shallow in r²SCAN, and may ionise in a larger cell. In 15, the form lies over another that a wider search found at its site. In 22, the form is of a sort that in HSE06 is almost never as stable as charge +1, except in Ga-rich films with no In. In 2, the form leaves a lasting rearrangement of the film. In 2, the form relaxes to another structure in HSE06.", "r²SCAN": 3.5, "LAK": 3.3, "HSE06": 3.69}, {"member": "In:Ga:Zn = 4:2:3, cooled at 10 K/ps", "note": "Over 23 values, with a standard error of about 0.26. In 23, the form is of a sort that in HSE06 is almost never as stable as charge +1, except in Ga-rich films with no In. In 14, the form lies over another that a wider search found at its site. In 16, the form is shallow in r²SCAN, and may ionise in a larger cell. In 2, the form leaves a lasting rearrangement of the film.", "r²SCAN": 3.92, "LAK": 3.65, "HSE06": 4.09}, {"member": "In:Ga:Zn = 1:1:1, cooled at 10 K/ps", "note": "Over 66 values, with a standard error of about 0.15. In 13, the form leaves a lasting rearrangement of the film. In 44, the form lies over another that a wider search found at its site. In 66, the form is of a sort that in HSE06 is almost never as stable as charge +1, except in Ga-rich films with no In. In 36, the form is shallow in r²SCAN, and may ionise in a larger cell. In 2, the form relaxes to another structure in HSE06.", "r²SCAN": 3.83, "LAK": 3.6, "HSE06": 4.0}, {"member": "In:Ga:Zn = 1:3:2, cooled at 10 K/ps", "note": "Over 26 values, with a standard error of about 0.22. In 5, the form leaves a lasting rearrangement of the film. In 26, the form is of a sort that in HSE06 is almost never as stable as charge +1, except in Ga-rich films with no In. In 8, the form lies over another that a wider search found at its site. In 8, the form is shallow in r²SCAN, and may ionise in a larger cell. In 1, the form relaxes to another structure in HSE06.", "r²SCAN": 4.19, "LAK": 3.94, "HSE06": 4.36}, {"member": "In:Ga:Zn = 0:2:1, cooled at 10 K/ps", "note": "Over 26 values, with a standard error of about 0.19. In 26, the form is of a sort that in HSE06 is almost never as stable as charge +1, except in Ga-rich films with no In. In 9, the form lies over another that a wider search found at its site. In 5, the form leaves a lasting rearrangement of the film. In 1, the form is shallow in r²SCAN, and may ionise in a larger cell.", "r²SCAN": 4.85, "LAK": 4.56, "HSE06": 5.01}], "agreement": {"margin": 0.41, "all methods": {"on_each_member's_sign": {"agree": 7, "disagree": 0}, "on_each_pair's_order": {"agree": 11, "disagree": 0}}, "LAK against r²SCAN": {"on_each_member's_sign": {"agree": 7, "disagree": 0}, "on_each_pair's_order": {"agree": 11, "disagree": 0}, "mean_difference": -0.244, "mean_absolute_difference_as_percent_of_the_mean_size": 6.3, "mean_absolute_difference_in_changes_between_members_as_percent_of_their_mean_size": 6.1}, "HSE06 against r²SCAN": {"on_each_member's_sign": {"agree": 7, "disagree": 0}, "on_each_pair's_order": {"agree": 11, "disagree": 0}, "mean_difference": 0.171, "mean_absolute_difference_as_percent_of_the_mean_size": 4.4, "mean_absolute_difference_in_changes_between_members_as_percent_of_their_mean_size": 2.8}}}, {"quantity": "the mean over a film of the size of ⁶⁷Zn's C_Q at a metal with a share of the trapped electrons at charge −1 (with two electrons trapped on metals), in MHz", "methods_and_checks": ["Plane-wave PAW DFT in VASP 6.6.1, with the potentials In_d, Ga_d_GW, Zn, O and H, at 450 eV, in a periodic amorphous cell of about 72 metal atoms, made self-consistent at the one k-point (¼, ¼, ¼). Each run begins with a rough one in PBEsol, which in a charged cell gives a BRMIX warning, as it starts from neutral atoms. Every run is a single point at a structure that r²SCAN relaxed in our DFT code, in a cell that a learned potential had quenched. A defect's structure is a minimum from a search about one site. It needn't be the lowest there, nor its charge the stable one. The cell has one defect for about 100 O, and a uniform background cancels any charge. Its O are matched to the perfect film's by the least movement, which also names any vacant site, and a distance from the defect is from the nearest of that site and its H. r²SCAN and LAK are meta-GGAs, and HSE06 is a screened hybrid. A quadrupole coupling, as NMR sees it, is C_Q = eQV_zz/h, where V_zz is the largest principal value in size of the electric field gradient at the nucleus, with the atoms at rest and no spin. η is that tensor's asymmetry, from 0 to 1, and near 1 the sign of C_Q means little. Q is 2.85783 for ²H, −25.58 for ¹⁷O, 772 for ¹¹⁵In, 107 for ⁷¹Ga and 122 for ⁶⁷Zn, in mb (Pyykkö, Mol. Phys. 116, 1328, 2018), the last good to 8%. The cores are frozen, so their polarisation is left out. The atoms described are any H, any hydroxyl's O, the nearest metal to any H on metal and, where electrons are trapped, the nearby metal or pair of metals whose spheres gain most s electrons in r²SCAN. Beside an H, those must also match the metals that hold the electrons in our DFT code. If that leaves no O or no metal, the most changed one is added, which is that within 4 Å whose 1s level the defect moves most, up or down. In, Ga and Zn count as bonded to O within 2.65, 2.35 and 2.5 Å, and to H within 2.45, 2.2 and 2.25, and H to O within 1.3. Against PySCF's r²SCAN with all electrons in 11 small molecules, the gradients at In, Ga and Zn were on average 10 to 12% too small with the usual potentials, and 2 to 4% with semicore ones, which free the next s and p shells. With either they were about 4% too small at O, and 3% too large at H. In four cells of amorphous InGaZnO₄, semicore potentials raised In's by 10%, Ga's by 9% and Zn's by 4%. No value here is corrected for that. In five defects' cells with the usual potentials, a cutoff of 600 eV or four k-points moved an element's in r²SCAN by under 1% on average. No larger cell was tried, and no second code has repeated a film. Against seven measured couplings of Zn, Ga and O in crystalline oxides and hydroxides, r²SCAN's median miss was 20%, which misses our bar of 15%, LAK's 20% and HSE06's 18%. r²SCAN's were 20 to 26% too small at three Ga, 43% at the one Zn, and up to 17% too large at three O. With semicore potentials, which we tried afterwards, its median miss was 18%. We found none at In or H, or in a film. Sites with no such form, which can be most of them, give no value. Two sites that lead to one form count once, and a quantity is over those that have it in all its methods. The methods share their atoms, so they can agree on a difference that is only the sample's scatter."], "members": [{"member": "In:Ga:Zn = 2:0:1, cooled at 30 K/ps", "note": "Over 5 values, with a standard error of about 3.8. In 5, the form is shallow in r²SCAN, and may ionise in a larger cell. In 5, the form is of a sort that in HSE06 is almost never as stable as charge +1, except in Ga-rich films with no In. In 1, the form relaxes to another structure in HSE06. In 4, the form lies over another that a wider search found at its site. In 1, the form leaves a lasting rearrangement of the film.", "r²SCAN": 20.3, "LAK": 20.8, "HSE06": 20.9}, {"member": "In:Ga:Zn = 4:2:3, cooled at 10 K/ps", "note": "Over 5 values, with a standard error of about 2.7. In 5, the form is of a sort that in HSE06 is almost never as stable as charge +1, except in Ga-rich films with no In. In 4, the form is shallow in r²SCAN, and may ionise in a larger cell. In 4, the form lies over another that a wider search found at its site.", "r²SCAN": 16.1, "LAK": 16.4, "HSE06": 16.8}, {"member": "In:Ga:Zn = 1:1:1, cooled at 10 K/ps", "note": "Over 27 values, with a standard error of about 1.9. In 7, the form leaves a lasting rearrangement of the film. In 17, the form lies over another that a wider search found at its site. In 27, the form is of a sort that in HSE06 is almost never as stable as charge +1, except in Ga-rich films with no In. In 13, the form is shallow in r²SCAN, and may ionise in a larger cell.", "r²SCAN": 21.5, "LAK": 22.1, "HSE06": 22.3}, {"member": "In:Ga:Zn = 1:3:2, cooled at 10 K/ps", "note": "Over 11 values, with a standard error of about 4.1. In 5, the form lies over another that a wider search found at its site. In 11, the form is of a sort that in HSE06 is almost never as stable as charge +1, except in Ga-rich films with no In. In 5, the form is shallow in r²SCAN, and may ionise in a larger cell. In 1, the form leaves a lasting rearrangement of the film.", "r²SCAN": 23.7, "LAK": 24.4, "HSE06": 24.7}, {"member": "In:Ga:Zn = 0:2:1, cooled at 10 K/ps", "note": "Over 11 values, with a standard error of about 3.2. In 5, the form lies over another that a wider search found at its site. In 11, the form is of a sort that in HSE06 is almost never as stable as charge +1, except in Ga-rich films with no In. In 3, the form leaves a lasting rearrangement of the film. In 1, the form is shallow in r²SCAN, and may ionise in a larger cell.", "r²SCAN": 24.8, "LAK": 25.3, "HSE06": 25.8}], "agreement": {"margin": 5.8, "all methods": {"on_each_member's_sign": {"agree": 5, "disagree": 0}, "on_each_pair's_order": {"agree": 2, "disagree": 0, "too_close_to_tell": 8}}, "LAK against r²SCAN": {"on_each_member's_sign": {"agree": 5, "disagree": 0}, "on_each_pair's_order": {"agree": 2, "disagree": 0, "too_close_to_tell": 8}, "mean_difference": 0.52, "mean_absolute_difference_as_percent_of_the_mean_size": 2.4, "mean_absolute_difference_in_changes_between_members_as_percent_of_their_mean_size": null}, "HSE06 against r²SCAN": {"on_each_member's_sign": {"agree": 5, "disagree": 0}, "on_each_pair's_order": {"agree": 2, "disagree": 0, "too_close_to_tell": 8}, "mean_difference": 0.82, "mean_absolute_difference_as_percent_of_the_mean_size": 3.9, "mean_absolute_difference_in_changes_between_members_as_percent_of_their_mean_size": null}}}, {"quantity": "the mean over a film of the size of ⁶⁷Zn's C_Q at the nearest metal to an H on metal at charge +1, in MHz", "methods_and_checks": ["Plane-wave PAW DFT in VASP 6.6.1, with the potentials In_d, Ga_d_GW, Zn, O and H, at 450 eV, in a periodic amorphous cell of about 72 metal atoms, made self-consistent at the one k-point (¼, ¼, ¼). Each run begins with a rough one in PBEsol, which in a charged cell gives a BRMIX warning, as it starts from neutral atoms. Every run is a single point at a structure that r²SCAN relaxed in our DFT code, in a cell that a learned potential had quenched. A defect's structure is a minimum from a search about one site. It needn't be the lowest there, nor its charge the stable one. The cell has one defect for about 100 O, and a uniform background cancels any charge. Its O are matched to the perfect film's by the least movement, which also names any vacant site, and a distance from the defect is from the nearest of that site and its H. r²SCAN and LAK are meta-GGAs, and HSE06 is a screened hybrid. A quadrupole coupling, as NMR sees it, is C_Q = eQV_zz/h, where V_zz is the largest principal value in size of the electric field gradient at the nucleus, with the atoms at rest and no spin. η is that tensor's asymmetry, from 0 to 1, and near 1 the sign of C_Q means little. Q is 2.85783 for ²H, −25.58 for ¹⁷O, 772 for ¹¹⁵In, 107 for ⁷¹Ga and 122 for ⁶⁷Zn, in mb (Pyykkö, Mol. Phys. 116, 1328, 2018), the last good to 8%. The cores are frozen, so their polarisation is left out. The atoms described are any H, any hydroxyl's O, the nearest metal to any H on metal and, where electrons are trapped, the nearby metal or pair of metals whose spheres gain most s electrons in r²SCAN. Beside an H, those must also match the metals that hold the electrons in our DFT code. If that leaves no O or no metal, the most changed one is added, which is that within 4 Å whose 1s level the defect moves most, up or down. In, Ga and Zn count as bonded to O within 2.65, 2.35 and 2.5 Å, and to H within 2.45, 2.2 and 2.25, and H to O within 1.3. Against PySCF's r²SCAN with all electrons in 11 small molecules, the gradients at In, Ga and Zn were on average 10 to 12% too small with the usual potentials, and 2 to 4% with semicore ones, which free the next s and p shells. With either they were about 4% too small at O, and 3% too large at H. In four cells of amorphous InGaZnO₄, semicore potentials raised In's by 10%, Ga's by 9% and Zn's by 4%. No value here is corrected for that. In five defects' cells with the usual potentials, a cutoff of 600 eV or four k-points moved an element's in r²SCAN by under 1% on average. No larger cell was tried, and no second code has repeated a film. Against seven measured couplings of Zn, Ga and O in crystalline oxides and hydroxides, r²SCAN's median miss was 20%, which misses our bar of 15%, LAK's 20% and HSE06's 18%. r²SCAN's were 20 to 26% too small at three Ga, 43% at the one Zn, and up to 17% too large at three O. With semicore potentials, which we tried afterwards, its median miss was 18%. We found none at In or H, or in a film. Sites with no such form, which can be most of them, give no value. Two sites that lead to one form count once, and a quantity is over those that have it in all its methods. The methods share their atoms, so they can agree on a difference that is only the sample's scatter."], "members": [{"member": "In:Ga:Zn = 2:0:1, cooled at 30 K/ps", "note": "Over 7 values, with a standard error of about 2.9. In 1, the form leaves a lasting rearrangement of the film. In 1, the form lies over another that a wider search found at its site.", "r²SCAN": 24.8, "LAK": 25.1, "HSE06": 25.4}, {"member": "In:Ga:Zn = 5:1:3, cooled at 10 K/ps", "note": "Over 6 values, with a standard error of about 4.0. In 1, the form leaves a lasting rearrangement of the film.", "r²SCAN": 20.4, "LAK": 20.8, "HSE06": 21.0}, {"member": "In:Ga:Zn = 3:1:2, cooled at 10 K/ps", "note": "Over 9 values, with a standard error of about 2.6. In 1, the form leaves a lasting rearrangement of the film.", "r²SCAN": 18.5, "LAK": 18.8, "HSE06": 18.8}, {"member": "In:Ga:Zn = 4:2:3, cooled at 10 K/ps", "note": "Over 4 values, with a standard error of about 2.5. In 1, the form leaves a lasting rearrangement of the film.", "r²SCAN": 21.3, "LAK": 21.6, "HSE06": 21.8}, {"member": "In:Ga:Zn = 1:1:1, cooled at 10 K/ps", "note": "Over 17 values, with a standard error of about 2.4. In 4, the form leaves a lasting rearrangement of the film. In 1, the form lies over another that a wider search found at its site. In 1, the form relaxes to another structure in HSE06.", "r²SCAN": 21.5, "LAK": 21.8, "HSE06": 22.2}, {"member": "In:Ga:Zn = 1:3:2, cooled at 10 K/ps", "note": "Over 4 values, with a standard error of about 1.1.", "r²SCAN": 20.8, "LAK": 21.2, "HSE06": 21.5}], "agreement": {"margin": 5.6, "all methods": {"on_each_member's_sign": {"agree": 6, "disagree": 0}, "on_each_pair's_order": {"agree": 1, "disagree": 0, "too_close_to_tell": 14}}, "LAK against r²SCAN": {"on_each_member's_sign": {"agree": 6, "disagree": 0}, "on_each_pair's_order": {"agree": 1, "disagree": 0, "too_close_to_tell": 14}, "mean_difference": 0.333, "mean_absolute_difference_as_percent_of_the_mean_size": 1.6, "mean_absolute_difference_in_changes_between_members_as_percent_of_their_mean_size": null}, "HSE06 against r²SCAN": {"on_each_member's_sign": {"agree": 6, "disagree": 0}, "on_each_pair's_order": {"agree": 1, "disagree": 0, "too_close_to_tell": 14}, "mean_difference": 0.567, "mean_absolute_difference_as_percent_of_the_mean_size": 2.7, "mean_absolute_difference_in_changes_between_members_as_percent_of_their_mean_size": null}}}, {"quantity": "the mean over a film of the size of ⁶⁷Zn's C_Q at the nearest metal to an H on metal at charge −1 (with two electrons trapped on metals), in MHz", "methods_and_checks": ["Plane-wave PAW DFT in VASP 6.6.1, with the potentials In_d, Ga_d_GW, Zn, O and H, at 450 eV, in a periodic amorphous cell of about 72 metal atoms, made self-consistent at the one k-point (¼, ¼, ¼). Each run begins with a rough one in PBEsol, which in a charged cell gives a BRMIX warning, as it starts from neutral atoms. Every run is a single point at a structure that r²SCAN relaxed in our DFT code, in a cell that a learned potential had quenched. A defect's structure is a minimum from a search about one site. It needn't be the lowest there, nor its charge the stable one. The cell has one defect for about 100 O, and a uniform background cancels any charge. Its O are matched to the perfect film's by the least movement, which also names any vacant site, and a distance from the defect is from the nearest of that site and its H. r²SCAN and LAK are meta-GGAs, and HSE06 is a screened hybrid. A quadrupole coupling, as NMR sees it, is C_Q = eQV_zz/h, where V_zz is the largest principal value in size of the electric field gradient at the nucleus, with the atoms at rest and no spin. η is that tensor's asymmetry, from 0 to 1, and near 1 the sign of C_Q means little. Q is 2.85783 for ²H, −25.58 for ¹⁷O, 772 for ¹¹⁵In, 107 for ⁷¹Ga and 122 for ⁶⁷Zn, in mb (Pyykkö, Mol. Phys. 116, 1328, 2018), the last good to 8%. The cores are frozen, so their polarisation is left out. The atoms described are any H, any hydroxyl's O, the nearest metal to any H on metal and, where electrons are trapped, the nearby metal or pair of metals whose spheres gain most s electrons in r²SCAN. Beside an H, those must also match the metals that hold the electrons in our DFT code. If that leaves no O or no metal, the most changed one is added, which is that within 4 Å whose 1s level the defect moves most, up or down. In, Ga and Zn count as bonded to O within 2.65, 2.35 and 2.5 Å, and to H within 2.45, 2.2 and 2.25, and H to O within 1.3. Against PySCF's r²SCAN with all electrons in 11 small molecules, the gradients at In, Ga and Zn were on average 10 to 12% too small with the usual potentials, and 2 to 4% with semicore ones, which free the next s and p shells. With either they were about 4% too small at O, and 3% too large at H. In four cells of amorphous InGaZnO₄, semicore potentials raised In's by 10%, Ga's by 9% and Zn's by 4%. No value here is corrected for that. In five defects' cells with the usual potentials, a cutoff of 600 eV or four k-points moved an element's in r²SCAN by under 1% on average. No larger cell was tried, and no second code has repeated a film. Against seven measured couplings of Zn, Ga and O in crystalline oxides and hydroxides, r²SCAN's median miss was 20%, which misses our bar of 15%, LAK's 20% and HSE06's 18%. r²SCAN's were 20 to 26% too small at three Ga, 43% at the one Zn, and up to 17% too large at three O. With semicore potentials, which we tried afterwards, its median miss was 18%. We found none at In or H, or in a film. Sites with no such form, which can be most of them, give no value. Two sites that lead to one form count once, and a quantity is over those that have it in all its methods. The methods share their atoms, so they can agree on a difference that is only the sample's scatter."], "members": [{"member": "In:Ga:Zn = 2:0:1, cooled at 30 K/ps", "note": "Over 8 values, with a standard error of about 2.4. In 6, the form is shallow in r²SCAN, and may ionise in a larger cell. In 8, the form is of a sort that in HSE06 is almost never as stable as charge +1, except in Ga-rich films with no In. In 3, the form relaxes to another structure in HSE06. In 5, the form lies over another that a wider search found at its site. In 3, the form leaves a lasting rearrangement of the film.", "r²SCAN": 19.0, "LAK": 19.3, "HSE06": 19.4}, {"member": "In:Ga:Zn = 5:1:3, cooled at 10 K/ps", "note": "Over 10 values, with a standard error of about 1.4. In 8, the form is shallow in r²SCAN, and may ionise in a larger cell. In 8, the form lies over another that a wider search found at its site. In 10, the form is of a sort that in HSE06 is almost never as stable as charge +1, except in Ga-rich films with no In.", "r²SCAN": 14.9, "LAK": 15.1, "HSE06": 15.2}, {"member": "In:Ga:Zn = 3:1:2, cooled at 10 K/ps", "note": "Over 9 values, with a standard error of about 2.0. In 6, the form is shallow in r²SCAN, and may ionise in a larger cell. In 8, the form lies over another that a wider search found at its site. In 9, the form is of a sort that in HSE06 is almost never as stable as charge +1, except in Ga-rich films with no In.", "r²SCAN": 19.8, "LAK": 20.2, "HSE06": 20.4}, {"member": "In:Ga:Zn = 4:2:3, cooled at 10 K/ps", "note": "Over 8 values, with a standard error of about 2.2. In 6, the form is shallow in r²SCAN, and may ionise in a larger cell. In 5, the form lies over another that a wider search found at its site. In 8, the form is of a sort that in HSE06 is almost never as stable as charge +1, except in Ga-rich films with no In.", "r²SCAN": 21.5, "LAK": 21.8, "HSE06": 22.0}, {"member": "In:Ga:Zn = 1:1:1, cooled at 10 K/ps", "note": "Over 24 values, with a standard error of about 1.3. In 10, the form is shallow in r²SCAN, and may ionise in a larger cell. In 24, the form is of a sort that in HSE06 is almost never as stable as charge +1, except in Ga-rich films with no In. In 14, the form lies over another that a wider search found at its site. In 4, the form leaves a lasting rearrangement of the film.", "r²SCAN": 19.4, "LAK": 19.7, "HSE06": 20.0}, {"member": "In:Ga:Zn = 1:3:2, cooled at 10 K/ps", "note": "Over 9 values, with a standard error of about 2.7. In 2, the form lies over another that a wider search found at its site. In 9, the form is of a sort that in HSE06 is almost never as stable as charge +1, except in Ga-rich films with no In. In 1, the form leaves a lasting rearrangement of the film. In 1, the form relaxes to another structure in HSE06. In 2, the form is shallow in r²SCAN, and may ionise in a larger cell.", "r²SCAN": 25.8, "LAK": 26.3, "HSE06": 26.6}], "agreement": {"margin": 3.8, "all methods": {"on_each_member's_sign": {"agree": 6, "disagree": 0}, "on_each_pair's_order": {"agree": 9, "disagree": 0, "too_close_to_tell": 6}}, "LAK against r²SCAN": {"on_each_member's_sign": {"agree": 6, "disagree": 0}, "on_each_pair's_order": {"agree": 9, "disagree": 0, "too_close_to_tell": 6}, "mean_difference": 0.333, "mean_absolute_difference_as_percent_of_the_mean_size": 1.7, "mean_absolute_difference_in_changes_between_members_as_percent_of_their_mean_size": 2.9}, "HSE06 against r²SCAN": {"on_each_member's_sign": {"agree": 6, "disagree": 0}, "on_each_pair's_order": {"agree": 9, "disagree": 0, "too_close_to_tell": 6}, "mean_difference": 0.533, "mean_absolute_difference_as_percent_of_the_mean_size": 2.7, "mean_absolute_difference_in_changes_between_members_as_percent_of_their_mean_size": 5.1}}}, {"quantity": "the mean over a film of the size of ⁷¹Ga's C_Q at a metal with a share of the trapped electrons at charge −1 (with two electrons trapped on metals), in MHz", "methods_and_checks": ["Plane-wave PAW DFT in VASP 6.6.1, with the potentials In_d, Ga_d_GW, Zn, O and H, at 450 eV, in a periodic amorphous cell of about 72 metal atoms, made self-consistent at the one k-point (¼, ¼, ¼). Each run begins with a rough one in PBEsol, which in a charged cell gives a BRMIX warning, as it starts from neutral atoms. Every run is a single point at a structure that r²SCAN relaxed in our DFT code, in a cell that a learned potential had quenched. A defect's structure is a minimum from a search about one site. It needn't be the lowest there, nor its charge the stable one. The cell has one defect for about 100 O, and a uniform background cancels any charge. Its O are matched to the perfect film's by the least movement, which also names any vacant site, and a distance from the defect is from the nearest of that site and its H. r²SCAN and LAK are meta-GGAs, and HSE06 is a screened hybrid. A quadrupole coupling, as NMR sees it, is C_Q = eQV_zz/h, where V_zz is the largest principal value in size of the electric field gradient at the nucleus, with the atoms at rest and no spin. η is that tensor's asymmetry, from 0 to 1, and near 1 the sign of C_Q means little. Q is 2.85783 for ²H, −25.58 for ¹⁷O, 772 for ¹¹⁵In, 107 for ⁷¹Ga and 122 for ⁶⁷Zn, in mb (Pyykkö, Mol. Phys. 116, 1328, 2018), the last good to 8%. The cores are frozen, so their polarisation is left out. The atoms described are any H, any hydroxyl's O, the nearest metal to any H on metal and, where electrons are trapped, the nearby metal or pair of metals whose spheres gain most s electrons in r²SCAN. Beside an H, those must also match the metals that hold the electrons in our DFT code. If that leaves no O or no metal, the most changed one is added, which is that within 4 Å whose 1s level the defect moves most, up or down. In, Ga and Zn count as bonded to O within 2.65, 2.35 and 2.5 Å, and to H within 2.45, 2.2 and 2.25, and H to O within 1.3. Against PySCF's r²SCAN with all electrons in 11 small molecules, the gradients at In, Ga and Zn were on average 10 to 12% too small with the usual potentials, and 2 to 4% with semicore ones, which free the next s and p shells. With either they were about 4% too small at O, and 3% too large at H. In four cells of amorphous InGaZnO₄, semicore potentials raised In's by 10%, Ga's by 9% and Zn's by 4%. No value here is corrected for that. In five defects' cells with the usual potentials, a cutoff of 600 eV or four k-points moved an element's in r²SCAN by under 1% on average. No larger cell was tried, and no second code has repeated a film. Against seven measured couplings of Zn, Ga and O in crystalline oxides and hydroxides, r²SCAN's median miss was 20%, which misses our bar of 15%, LAK's 20% and HSE06's 18%. r²SCAN's were 20 to 26% too small at three Ga, 43% at the one Zn, and up to 17% too large at three O. With semicore potentials, which we tried afterwards, its median miss was 18%. We found none at In or H, or in a film. Sites with no such form, which can be most of them, give no value. Two sites that lead to one form count once, and a quantity is over those that have it in all its methods. The methods share their atoms, so they can agree on a difference that is only the sample's scatter."], "members": [{"member": "In:Ga:Zn = 5:1:3, cooled at 10 K/ps", "note": "Over 4 values, with a standard error of about 1.2. In 3, the form is shallow in r²SCAN, and may ionise in a larger cell. In 2, the form lies over another that a wider search found at its site. In 4, the form is of a sort that in HSE06 is almost never as stable as charge +1, except in Ga-rich films with no In.", "r²SCAN": 16.2, "LAK": 16.4, "HSE06": 16.8}, {"member": "In:Ga:Zn = 3:1:2, cooled at 10 K/ps", "note": "Over 6 values, with a standard error of about 1.3. In 4, the form is shallow in r²SCAN, and may ionise in a larger cell. In 4, the form lies over another that a wider search found at its site. In 6, the form is of a sort that in HSE06 is almost never as stable as charge +1, except in Ga-rich films with no In. In 1, the form relaxes to another structure in HSE06.", "r²SCAN": 17.3, "LAK": 18.8, "HSE06": 18.3}, {"member": "In:Ga:Zn = 4:2:3, cooled at 10 K/ps", "note": "Over 5 values, with a standard error of about 3.5. In 4, the form is shallow in r²SCAN, and may ionise in a larger cell. In 2, the form leaves a lasting rearrangement of the film. In 4, the form lies over another that a wider search found at its site. In 5, the form is of a sort that in HSE06 is almost never as stable as charge +1, except in Ga-rich films with no In.", "r²SCAN": 22.5, "LAK": 23.7, "HSE06": 23.5}, {"member": "In:Ga:Zn = 1:1:1, cooled at 10 K/ps", "note": "Over 36 values, with a standard error of about 1.2. In 6, the form leaves a lasting rearrangement of the film. In 28, the form lies over another that a wider search found at its site. In 36, the form is of a sort that in HSE06 is almost never as stable as charge +1, except in Ga-rich films with no In. In 15, the form is shallow in r²SCAN, and may ionise in a larger cell. In 1, the form relaxes to another structure in HSE06.", "r²SCAN": 21.0, "LAK": 22.0, "HSE06": 22.0}, {"member": "In:Ga:Zn = 1:3:2, cooled at 10 K/ps", "note": "Over 22 values, with a standard error of about 1.5. In 3, the form leaves a lasting rearrangement of the film. In 22, the form is of a sort that in HSE06 is almost never as stable as charge +1, except in Ga-rich films with no In. In 7, the form lies over another that a wider search found at its site. In 4, the form is shallow in r²SCAN, and may ionise in a larger cell. In 1, the form relaxes to another structure in HSE06.", "r²SCAN": 22.8, "LAK": 24.0, "HSE06": 23.8}, {"member": "In:Ga:Zn = 0:2:1, cooled at 10 K/ps", "note": "Over 40 values, with a standard error of about 1.1. In 40, the form is of a sort that in HSE06 is almost never as stable as charge +1, except in Ga-rich films with no In. In 13, the form lies over another that a wider search found at its site. In 7, the form leaves a lasting rearrangement of the film. In 1, the form is shallow in r²SCAN, and may ionise in a larger cell.", "r²SCAN": 24.7, "LAK": 25.9, "HSE06": 25.8}], "agreement": {"margin": 4.9, "all methods": {"on_each_member's_sign": {"agree": 6, "disagree": 0}, "on_each_pair's_order": {"agree": 5, "disagree": 0}}, "LAK against r²SCAN": {"on_each_member's_sign": {"agree": 6, "disagree": 0}, "on_each_pair's_order": {"agree": 5, "disagree": 0}, "mean_difference": 1.05, "mean_absolute_difference_as_percent_of_the_mean_size": 5.1, "mean_absolute_difference_in_changes_between_members_as_percent_of_their_mean_size": null}, "HSE06 against r²SCAN": {"on_each_member's_sign": {"agree": 6, "disagree": 0}, "on_each_pair's_order": {"agree": 6, "disagree": 0, "too_close_to_tell": 9}, "mean_difference": 0.95, "mean_absolute_difference_as_percent_of_the_mean_size": 4.6, "mean_absolute_difference_in_changes_between_members_as_percent_of_their_mean_size": null}}}, {"quantity": "the mean over a film of the size of ⁷¹Ga's C_Q at the nearest metal to an H on metal at charge +1, in MHz", "methods_and_checks": ["Plane-wave PAW DFT in VASP 6.6.1, with the potentials In_d, Ga_d_GW, Zn, O and H, at 450 eV, in a periodic amorphous cell of about 72 metal atoms, made self-consistent at the one k-point (¼, ¼, ¼). Each run begins with a rough one in PBEsol, which in a charged cell gives a BRMIX warning, as it starts from neutral atoms. Every run is a single point at a structure that r²SCAN relaxed in our DFT code, in a cell that a learned potential had quenched. A defect's structure is a minimum from a search about one site. It needn't be the lowest there, nor its charge the stable one. The cell has one defect for about 100 O, and a uniform background cancels any charge. Its O are matched to the perfect film's by the least movement, which also names any vacant site, and a distance from the defect is from the nearest of that site and its H. r²SCAN and LAK are meta-GGAs, and HSE06 is a screened hybrid. A quadrupole coupling, as NMR sees it, is C_Q = eQV_zz/h, where V_zz is the largest principal value in size of the electric field gradient at the nucleus, with the atoms at rest and no spin. η is that tensor's asymmetry, from 0 to 1, and near 1 the sign of C_Q means little. Q is 2.85783 for ²H, −25.58 for ¹⁷O, 772 for ¹¹⁵In, 107 for ⁷¹Ga and 122 for ⁶⁷Zn, in mb (Pyykkö, Mol. Phys. 116, 1328, 2018), the last good to 8%. The cores are frozen, so their polarisation is left out. The atoms described are any H, any hydroxyl's O, the nearest metal to any H on metal and, where electrons are trapped, the nearby metal or pair of metals whose spheres gain most s electrons in r²SCAN. Beside an H, those must also match the metals that hold the electrons in our DFT code. If that leaves no O or no metal, the most changed one is added, which is that within 4 Å whose 1s level the defect moves most, up or down. In, Ga and Zn count as bonded to O within 2.65, 2.35 and 2.5 Å, and to H within 2.45, 2.2 and 2.25, and H to O within 1.3. Against PySCF's r²SCAN with all electrons in 11 small molecules, the gradients at In, Ga and Zn were on average 10 to 12% too small with the usual potentials, and 2 to 4% with semicore ones, which free the next s and p shells. With either they were about 4% too small at O, and 3% too large at H. In four cells of amorphous InGaZnO₄, semicore potentials raised In's by 10%, Ga's by 9% and Zn's by 4%. No value here is corrected for that. In five defects' cells with the usual potentials, a cutoff of 600 eV or four k-points moved an element's in r²SCAN by under 1% on average. No larger cell was tried, and no second code has repeated a film. Against seven measured couplings of Zn, Ga and O in crystalline oxides and hydroxides, r²SCAN's median miss was 20%, which misses our bar of 15%, LAK's 20% and HSE06's 18%. r²SCAN's were 20 to 26% too small at three Ga, 43% at the one Zn, and up to 17% too large at three O. With semicore potentials, which we tried afterwards, its median miss was 18%. We found none at In or H, or in a film. Sites with no such form, which can be most of them, give no value. Two sites that lead to one form count once, and a quantity is over those that have it in all its methods. The methods share their atoms, so they can agree on a difference that is only the sample's scatter."], "members": [{"member": "In:Ga:Zn = 5:1:3, cooled at 10 K/ps", "note": "Over 5 values, with a standard error of about 2.8.", "r²SCAN": 16.5, "LAK": 16.5, "HSE06": 17.3}, {"member": "In:Ga:Zn = 4:2:3, cooled at 10 K/ps", "note": "Over 7 values, with a standard error of about 2.4. In 1, the form leaves a lasting rearrangement of the film.", "r²SCAN": 20.7, "LAK": 20.8, "HSE06": 21.5}, {"member": "In:Ga:Zn = 1:1:1, cooled at 10 K/ps", "note": "Over 22 values, with a standard error of about 1.0. In 4, the form leaves a lasting rearrangement of the film. In 3, the form lies over another that a wider search found at its site.", "r²SCAN": 14.4, "LAK": 14.4, "HSE06": 14.9}, {"member": "In:Ga:Zn = 1:3:2, cooled at 10 K/ps", "note": "Over 18 values, with a standard error of about 1.2. In 2, the form lies over another that a wider search found at its site. In 1, the form leaves a lasting rearrangement of the film.", "r²SCAN": 17.6, "LAK": 17.6, "HSE06": 18.3}, {"member": "In:Ga:Zn = 0:2:1, cooled at 10 K/ps", "note": "Over 23 values, with a standard error of about 1.3. In 5, the form leaves a lasting rearrangement of the film. In 1, the form lies over another that a wider search found at its site.", "r²SCAN": 18.6, "LAK": 18.6, "HSE06": 19.2}], "agreement": {"margin": 4.0, "all methods": {"on_each_member's_sign": {"agree": 5, "disagree": 0}, "on_each_pair's_order": {"agree": 3, "disagree": 0, "too_close_to_tell": 7}}, "LAK against r²SCAN": {"on_each_member's_sign": {"agree": 5, "disagree": 0}, "on_each_pair's_order": {"agree": 3, "disagree": 0, "too_close_to_tell": 7}, "mean_difference": 0.02, "mean_absolute_difference_as_percent_of_the_mean_size": 0.1, "mean_absolute_difference_in_changes_between_members_as_percent_of_their_mean_size": null}, "HSE06 against r²SCAN": {"on_each_member's_sign": {"agree": 5, "disagree": 0}, "on_each_pair's_order": {"agree": 3, "disagree": 0, "too_close_to_tell": 7}, "mean_difference": 0.68, "mean_absolute_difference_as_percent_of_the_mean_size": 3.9, "mean_absolute_difference_in_changes_between_members_as_percent_of_their_mean_size": null}}}, {"quantity": "the mean over a film of the size of ⁷¹Ga's C_Q at the nearest metal to an H on metal at charge −1 (with two electrons trapped on metals), in MHz", "methods_and_checks": ["Plane-wave PAW DFT in VASP 6.6.1, with the potentials In_d, Ga_d_GW, Zn, O and H, at 450 eV, in a periodic amorphous cell of about 72 metal atoms, made self-consistent at the one k-point (¼, ¼, ¼). Each run begins with a rough one in PBEsol, which in a charged cell gives a BRMIX warning, as it starts from neutral atoms. Every run is a single point at a structure that r²SCAN relaxed in our DFT code, in a cell that a learned potential had quenched. A defect's structure is a minimum from a search about one site. It needn't be the lowest there, nor its charge the stable one. The cell has one defect for about 100 O, and a uniform background cancels any charge. Its O are matched to the perfect film's by the least movement, which also names any vacant site, and a distance from the defect is from the nearest of that site and its H. r²SCAN and LAK are meta-GGAs, and HSE06 is a screened hybrid. A quadrupole coupling, as NMR sees it, is C_Q = eQV_zz/h, where V_zz is the largest principal value in size of the electric field gradient at the nucleus, with the atoms at rest and no spin. η is that tensor's asymmetry, from 0 to 1, and near 1 the sign of C_Q means little. Q is 2.85783 for ²H, −25.58 for ¹⁷O, 772 for ¹¹⁵In, 107 for ⁷¹Ga and 122 for ⁶⁷Zn, in mb (Pyykkö, Mol. Phys. 116, 1328, 2018), the last good to 8%. The cores are frozen, so their polarisation is left out. The atoms described are any H, any hydroxyl's O, the nearest metal to any H on metal and, where electrons are trapped, the nearby metal or pair of metals whose spheres gain most s electrons in r²SCAN. Beside an H, those must also match the metals that hold the electrons in our DFT code. If that leaves no O or no metal, the most changed one is added, which is that within 4 Å whose 1s level the defect moves most, up or down. In, Ga and Zn count as bonded to O within 2.65, 2.35 and 2.5 Å, and to H within 2.45, 2.2 and 2.25, and H to O within 1.3. Against PySCF's r²SCAN with all electrons in 11 small molecules, the gradients at In, Ga and Zn were on average 10 to 12% too small with the usual potentials, and 2 to 4% with semicore ones, which free the next s and p shells. With either they were about 4% too small at O, and 3% too large at H. In four cells of amorphous InGaZnO₄, semicore potentials raised In's by 10%, Ga's by 9% and Zn's by 4%. No value here is corrected for that. In five defects' cells with the usual potentials, a cutoff of 600 eV or four k-points moved an element's in r²SCAN by under 1% on average. No larger cell was tried, and no second code has repeated a film. Against seven measured couplings of Zn, Ga and O in crystalline oxides and hydroxides, r²SCAN's median miss was 20%, which misses our bar of 15%, LAK's 20% and HSE06's 18%. r²SCAN's were 20 to 26% too small at three Ga, 43% at the one Zn, and up to 17% too large at three O. With semicore potentials, which we tried afterwards, its median miss was 18%. We found none at In or H, or in a film. Sites with no such form, which can be most of them, give no value. Two sites that lead to one form count once, and a quantity is over those that have it in all its methods. The methods share their atoms, so they can agree on a difference that is only the sample's scatter."], "members": [{"member": "In:Ga:Zn = 3:1:2, cooled at 10 K/ps", "note": "Over 4 values, with a standard error of about 1.4. In 3, the form is shallow in r²SCAN, and may ionise in a larger cell. In 2, the form lies over another that a wider search found at its site. In 4, the form is of a sort that in HSE06 is almost never as stable as charge +1, except in Ga-rich films with no In.", "r²SCAN": 24.4, "LAK": 24.3, "HSE06": 25.1}, {"member": "In:Ga:Zn = 4:2:3, cooled at 10 K/ps", "note": "Over 8 values, with a standard error of about 2.0. In 8, the form is of a sort that in HSE06 is almost never as stable as charge +1, except in Ga-rich films with no In. In 5, the form lies over another that a wider search found at its site. In 4, the form is shallow in r²SCAN, and may ionise in a larger cell. In 1, the form leaves a lasting rearrangement of the film.", "r²SCAN": 22.4, "LAK": 22.5, "HSE06": 23.0}, {"member": "In:Ga:Zn = 1:1:1, cooled at 10 K/ps", "note": "Over 24 values, with a standard error of about 1.6. In 7, the form leaves a lasting rearrangement of the film. In 16, the form lies over another that a wider search found at its site. In 24, the form is of a sort that in HSE06 is almost never as stable as charge +1, except in Ga-rich films with no In. In 16, the form is shallow in r²SCAN, and may ionise in a larger cell. In 1, the form relaxes to another structure in HSE06.", "r²SCAN": 20.4, "LAK": 20.5, "HSE06": 20.9}, {"member": "In:Ga:Zn = 1:3:2, cooled at 10 K/ps", "note": "Over 15 values, with a standard error of about 2.0. In 4, the form leaves a lasting rearrangement of the film. In 15, the form is of a sort that in HSE06 is almost never as stable as charge +1, except in Ga-rich films with no In. In 6, the form is shallow in r²SCAN, and may ionise in a larger cell. In 5, the form lies over another that a wider search found at its site.", "r²SCAN": 19.8, "LAK": 19.7, "HSE06": 20.4}, {"member": "In:Ga:Zn = 0:2:1, cooled at 10 K/ps", "note": "Over 20 values, with a standard error of about 1.9. In 20, the form is of a sort that in HSE06 is almost never as stable as charge +1, except in Ga-rich films with no In. In 5, the form lies over another that a wider search found at its site. In 1, the form is shallow in r²SCAN, and may ionise in a larger cell. In 3, the form leaves a lasting rearrangement of the film.", "r²SCAN": 20.3, "LAK": 20.4, "HSE06": 20.9}], "agreement": {"margin": 2.8, "all methods": {"on_each_member's_sign": {"agree": 5, "disagree": 0}, "on_each_pair's_order": {"agree": 3, "disagree": 0, "too_close_to_tell": 7}}, "LAK against r²SCAN": {"on_each_member's_sign": {"agree": 5, "disagree": 0}, "on_each_pair's_order": {"agree": 3, "disagree": 0, "too_close_to_tell": 7}, "mean_difference": 0.02, "mean_absolute_difference_as_percent_of_the_mean_size": 0.5, "mean_absolute_difference_in_changes_between_members_as_percent_of_their_mean_size": null}, "HSE06 against r²SCAN": {"on_each_member's_sign": {"agree": 5, "disagree": 0}, "on_each_pair's_order": {"agree": 3, "disagree": 0, "too_close_to_tell": 7}, "mean_difference": 0.6, "mean_absolute_difference_as_percent_of_the_mean_size": 2.8, "mean_absolute_difference_in_changes_between_members_as_percent_of_their_mean_size": null}}}]}